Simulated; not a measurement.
{"formula": "Ag2HgSnSe2S2", "space_group": "Fmm2", "property": "Bader charges", "method": {"name": "r²SCAN+rVV10, with Bader's analysis of the density", "program": "our DFT code", "known_error": "In our tests on over 100 crystals, our DFT code's and VASP's mean charges of an element differed by 0.01 e in the median, and by about 0.3 e at most, in perchlorates, where our DFT code's match a calculation with all the electrons."}, "notes": ["A Bader charge is not an oxidation state: in a salt it's usually smaller, and in an alloy it also counts how the atoms share the space.", "Our own script averages the atoms' charges, and gives any maximum of the density on a bond between two like atoms of a non-metal or metalloid to those atoms.", "Electrons between the atoms, as in an electride, count as an atom's unless the density has a maximum there.", "The values leave out spin–orbit coupling.", "The remaining notes are on the crystal's structure and ground state.", "r²SCAN+rVV10 puts Cu's and Ag's filled d levels too high, so such a compound's gap is typically 0.6 to 1.1 eV too narrow, and can close."], "structure": {"cell": {"a": 8.166, "b": 8.421, "c": 12.063}, "sites": [["Ag", "8b", 0.25, 0.25, 0], ["Hg", "4a", 0, 0, 0.2337], ["Sn", "4a", 0, 0, 0.734], ["Se", "8c", 0, 0.2415, 0.8607], ["S", "8d", 0.2375, 0, 0.6119]], "relaxed_in": "r²SCAN+rVV10", "starting_structure": "a calculated one from the Open Quantum Materials Database"}, "values": {"mean_charges_e": {"Ag": 0.38, "Hg": 0.51, "Sn": 1.42, "Se": -0.59, "S": -0.76}, "mean_basin_volumes_Å3": {"Ag": 22.8, "Hg": 26.1, "Sn": 20.3, "Se": 30.9, "S": 26.8}}, "ground_state": {"method": "r²SCAN+rVV10", "program": "our DFT code", "energy_above_hull_meV_per_atom": 33, "magnetic_order": "none"}, "run_times": {"this_property": ["Our DFT code, r²SCAN+rVV10 single point with Bader charges (8 atoms, 384 k-points): 39 s on 4 vCPUs (AMD EPYC)."]}}